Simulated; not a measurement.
{"series": "Responses to fields and strains: Fluorite oxides with 1 Ca on cation sites and 1 anion vacancy, in a cell of 32 formula units, stress-free", "what_changes": "the host", "about": "These values are gathered from the members' own records, and the series may have further members that aren't given here. A pair of members is compared in the methods that have both. The methods disagree on it if two put it in opposite orders, each by more than any stated margin, and it's otherwise too close to tell if one is within that margin. Signs are counted likewise. A percentage is null where the mean size is within the margin. Agreement between methods doesn't show that they're right.", "quantities": [{"quantity": "the polar phase's mean static permittivity", "methods_and_checks": ["DFT, for one domain at 0 K, from structures that the learned potential PET-MAD proposed. Each functional has its own relaxations. Against measurements, the static permittivity of stress-free cells in r²SCAN+rVV10 had errors of −31 to +145% (8 values) in HfO2 and its alloys and −11 to +27% (6 values) in ZrO2 and its alloys."], "members": [{"member": "Hf0.5Zr0.5O2", "r²SCAN+rVV10": 23.0, "r²SCAN": 23.8, "PBEsol": 24.3, "LDA": 23.0, "HSE06": 22.8}, {"member": "HfO2", "r²SCAN+rVV10": 20.8, "r²SCAN": 21.5, "PBEsol": 22.2, "LDA": 21.0, "HSE06": 20.8}, {"member": "ZrO2", "r²SCAN+rVV10": 25.1, "r²SCAN": 25.9, "PBEsol": 26.4, "LDA": 24.7, "HSE06": 24.9}, {"member": "Hf0.75Zr0.25O2", "r²SCAN+rVV10": 21.8, "r²SCAN": 22.5, "PBEsol": 23.2, "LDA": 21.9, "HSE06": 21.7}, {"member": "Hf0.25Zr0.75O2", "r²SCAN+rVV10": 24.1, "r²SCAN": 24.9, "PBEsol": 25.4, "LDA": 23.9, "HSE06": 23.9}], "agreement": {"margin": 0.2, "all methods": {"on_each_member's_sign": {"agree": 5, "disagree": 0}, "on_each_pair's_order": {"agree": 10, "disagree": 0}}, "r²SCAN against r²SCAN+rVV10": {"on_each_member's_sign": {"agree": 5, "disagree": 0}, "on_each_pair's_order": {"agree": 10, "disagree": 0}, "mean_difference": 0.76, "mean_absolute_difference_as_percent_of_the_mean_size": 3.3, "mean_absolute_difference_in_changes_between_members_as_percent_of_their_mean_size": 2.8}, "PBEsol against r²SCAN+rVV10": {"on_each_member's_sign": {"agree": 5, "disagree": 0}, "on_each_pair's_order": {"agree": 10, "disagree": 0}, "mean_difference": 1.34, "mean_absolute_difference_as_percent_of_the_mean_size": 5.8, "mean_absolute_difference_in_changes_between_members_as_percent_of_their_mean_size": 2.8}, "LDA against r²SCAN+rVV10": {"on_each_member's_sign": {"agree": 5, "disagree": 0}, "on_each_pair's_order": {"agree": 10, "disagree": 0}, "mean_difference": -0.06, "mean_absolute_difference_as_percent_of_the_mean_size": 0.8, "mean_absolute_difference_in_changes_between_members_as_percent_of_their_mean_size": 13.8}, "HSE06 against r²SCAN+rVV10": {"on_each_member's_sign": {"agree": 5, "disagree": 0}, "on_each_pair's_order": {"agree": 10, "disagree": 0}, "mean_difference": -0.14, "mean_absolute_difference_as_percent_of_the_mean_size": 0.6, "mean_absolute_difference_in_changes_between_members_as_percent_of_their_mean_size": 4.6}}}, {"quantity": "the polar phase's e33, in C/m²", "methods_and_checks": ["DFT, for one domain at 0 K, from structures that the learned potential PET-MAD proposed. Each functional has its own relaxations. Signs are for an axis along the polarisation, as counted from the fluorite structure. This quantity wasn't checked against measurements in HfO2 or ZrO2."], "members": [{"member": "Hf0.5Zr0.5O2", "r²SCAN+rVV10": -1.38, "r²SCAN": -1.21, "PBEsol": -1.28, "LDA": -1.48, "HSE06": -1.16}, {"member": "HfO2", "r²SCAN+rVV10": -1.3, "r²SCAN": -1.17, "PBEsol": -1.22, "LDA": -1.36, "HSE06": -1.17}, {"member": "ZrO2", "r²SCAN+rVV10": -1.49, "r²SCAN": -1.29, "PBEsol": -1.38, "LDA": -1.62, "HSE06": -1.19}, {"member": "Hf0.75Zr0.25O2", "r²SCAN+rVV10": -1.36, "r²SCAN": -1.2, "PBEsol": -1.27, "LDA": -1.44, "HSE06": -1.17}, {"member": "Hf0.25Zr0.75O2", "r²SCAN+rVV10": -1.46, "r²SCAN": -1.27, "PBEsol": -1.34, "LDA": -1.57, "HSE06": -1.19}], "agreement": {"margin": 0.015, "all methods": {"on_each_member's_sign": {"agree": 5, "disagree": 0}, "on_each_pair's_order": {"agree": 6, "disagree": 0, "too_close_to_tell": 4}}, "r²SCAN against r²SCAN+rVV10": {"on_each_member's_sign": {"agree": 5, "disagree": 0}, "on_each_pair's_order": {"agree": 9, "disagree": 0, "too_close_to_tell": 1}, "mean_difference": 0.17, "mean_absolute_difference_as_percent_of_the_mean_size": 12.2, "mean_absolute_difference_in_changes_between_members_as_percent_of_their_mean_size": 35.4}, "PBEsol against r²SCAN+rVV10": {"on_each_member's_sign": {"agree": 5, "disagree": 0}, "on_each_pair's_order": {"agree": 9, "disagree": 0, "too_close_to_tell": 1}, "mean_difference": 0.1, "mean_absolute_difference_as_percent_of_the_mean_size": 7.2, "mean_absolute_difference_in_changes_between_members_as_percent_of_their_mean_size": 20.8}, "LDA against r²SCAN+rVV10": {"on_each_member's_sign": {"agree": 5, "disagree": 0}, "on_each_pair's_order": {"agree": 10, "disagree": 0}, "mean_difference": -0.096, "mean_absolute_difference_as_percent_of_the_mean_size": 6.9, "mean_absolute_difference_in_changes_between_members_as_percent_of_their_mean_size": 35.4}, "HSE06 against r²SCAN+rVV10": {"on_each_member's_sign": {"agree": 5, "disagree": 0}, "on_each_pair's_order": {"agree": 6, "disagree": 0, "too_close_to_tell": 4}, "mean_difference": 0.222, "mean_absolute_difference_as_percent_of_the_mean_size": 15.9, "mean_absolute_difference_in_changes_between_members_as_percent_of_their_mean_size": 87.5}}}, {"quantity": "the polar phase's d33 with its plane clamped, in pm/V", "methods_and_checks": ["DFT, for one domain at 0 K, from structures that the learned potential PET-MAD proposed. Each functional has its own relaxations. Signs are for an axis along the polarisation, as counted from the fluorite structure. This quantity wasn't checked against measurements in HfO2 or ZrO2."], "members": [{"member": "Hf0.5Zr0.5O2", "r²SCAN+rVV10": -3.6, "r²SCAN": -3.13, "PBEsol": -3.47, "LDA": -3.85, "HSE06": -2.92}, {"member": "HfO2", "r²SCAN+rVV10": -3.27, "r²SCAN": -2.94, "PBEsol": -3.22, "LDA": -3.44, "HSE06": -2.9}, {"member": "ZrO2", "r²SCAN+rVV10": -4.03, "r²SCAN": -3.45, "PBEsol": -3.83, "LDA": -4.35, "HSE06": -3.06}, {"member": "Hf0.75Zr0.25O2", "r²SCAN+rVV10": -3.49, "r²SCAN": -3.07, "PBEsol": -3.39, "LDA": -3.71, "HSE06": -2.92}, {"member": "Hf0.25Zr0.75O2", "r²SCAN+rVV10": -3.88, "r²SCAN": -3.35, "PBEsol": -3.7, "LDA": -4.17, "HSE06": -3.03}], "agreement": {"margin": 0.05, "all methods": {"on_each_member's_sign": {"agree": 5, "disagree": 0}, "on_each_pair's_order": {"agree": 6, "disagree": 0, "too_close_to_tell": 4}}, "r²SCAN against r²SCAN+rVV10": {"on_each_member's_sign": {"agree": 5, "disagree": 0}, "on_each_pair's_order": {"agree": 10, "disagree": 0}, "mean_difference": 0.466, "mean_absolute_difference_as_percent_of_the_mean_size": 12.8, "mean_absolute_difference_in_changes_between_members_as_percent_of_their_mean_size": 31.9}, "PBEsol against r²SCAN+rVV10": {"on_each_member's_sign": {"agree": 5, "disagree": 0}, "on_each_pair's_order": {"agree": 10, "disagree": 0}, "mean_difference": 0.132, "mean_absolute_difference_as_percent_of_the_mean_size": 3.6, "mean_absolute_difference_in_changes_between_members_as_percent_of_their_mean_size": 19.9}, "LDA against r²SCAN+rVV10": {"on_each_member's_sign": {"agree": 5, "disagree": 0}, "on_each_pair's_order": {"agree": 10, "disagree": 0}, "mean_difference": -0.25, "mean_absolute_difference_as_percent_of_the_mean_size": 6.8, "mean_absolute_difference_in_changes_between_members_as_percent_of_their_mean_size": 19.4}, "HSE06 against r²SCAN+rVV10": {"on_each_member's_sign": {"agree": 5, "disagree": 0}, "on_each_pair's_order": {"agree": 6, "disagree": 0, "too_close_to_tell": 4}, "mean_difference": 0.688, "mean_absolute_difference_as_percent_of_the_mean_size": 18.8, "mean_absolute_difference_in_changes_between_members_as_percent_of_their_mean_size": 77.5}}}, {"quantity": "the tetragonal phase's mean static permittivity", "methods_and_checks": ["DFT, for one domain at 0 K, from structures that the learned potential PET-MAD proposed. Each functional has its own relaxations. Against measurements, the static permittivity of stress-free cells in r²SCAN+rVV10 had errors of −31 to +145% (8 values) in HfO2 and its alloys and −11 to +27% (6 values) in ZrO2 and its alloys."], "members": [{"member": "Hf0.5Zr0.5O2", "r²SCAN+rVV10": 56.0, "r²SCAN": 63.1, "PBEsol": 61.8, "LDA": 44.1, "HSE06": 59.1}, {"member": "HfO2", "note": "In r²SCAN and HSE06 the tetragonal cell has distorted with the cell's own period, and only 44 to 48% of the Hf and Zr that could have eight bonds keep them. That can halve its permittivity. The other methods are in a less distorted form. The tetragonal phase's ions don't respond linearly to fields of ±1 MV/cm in r²SCAN+rVV10, so its linear values may hold only for much smaller ones. The tetragonal phase's atoms moved further after its cell was relaxed, which leaves a stress of 1.3 GPa in r²SCAN.", "r²SCAN+rVV10": 61.4, "r²SCAN": 34.6, "PBEsol": 66.7, "LDA": 58.1, "HSE06": 32.0}, {"member": "ZrO2", "r²SCAN+rVV10": 45.6, "r²SCAN": 52.8, "PBEsol": 48.7, "LDA": 38.5, "HSE06": 49.9}, {"member": "Hf0.75Zr0.25O2", "note": "Its own record lists a doubt. The tetragonal phase's ions don't respond linearly to fields of ±1 MV/cm in r²SCAN+rVV10, so its linear values may hold only for much smaller ones.", "r²SCAN+rVV10": 59.6, "r²SCAN": 87.5, "PBEsol": 64.5, "LDA": 47.4, "HSE06": 65.6}, {"member": "Hf0.25Zr0.75O2", "r²SCAN+rVV10": 49.6, "r²SCAN": 58.4, "PBEsol": 53.2, "LDA": 40.5, "HSE06": 55.4}], "agreement": {"margin": 0.5, "all methods": {"on_each_member's_sign": {"agree": 5, "disagree": 0}, "on_each_pair's_order": {"agree": 6, "disagree": 4}}, "r²SCAN against r²SCAN+rVV10": {"on_each_member's_sign": {"agree": 5, "disagree": 0}, "on_each_pair's_order": {"agree": 6, "disagree": 4}, "mean_difference": 4.84, "mean_absolute_difference_as_percent_of_the_mean_size": 28.6, "mean_absolute_difference_in_changes_between_members_as_percent_of_their_mean_size": 267.1}, "PBEsol against r²SCAN+rVV10": {"on_each_member's_sign": {"agree": 5, "disagree": 0}, "on_each_pair's_order": {"agree": 10, "disagree": 0}, "mean_difference": 4.54, "mean_absolute_difference_as_percent_of_the_mean_size": 8.3, "mean_absolute_difference_in_changes_between_members_as_percent_of_their_mean_size": 17.1}, "LDA against r²SCAN+rVV10": {"on_each_member's_sign": {"agree": 5, "disagree": 0}, "on_each_pair's_order": {"agree": 10, "disagree": 0}, "mean_difference": -8.72, "mean_absolute_difference_as_percent_of_the_mean_size": 16.0, "mean_absolute_difference_in_changes_between_members_as_percent_of_their_mean_size": 54.3}, "HSE06 against r²SCAN+rVV10": {"on_each_member's_sign": {"agree": 5, "disagree": 0}, "on_each_pair's_order": {"agree": 6, "disagree": 4}, "mean_difference": -2.04, "mean_absolute_difference_as_percent_of_the_mean_size": 17.9, "mean_absolute_difference_in_changes_between_members_as_percent_of_their_mean_size": 176.7}}}, {"quantity": "the monoclinic phase's mean static permittivity", "methods_and_checks": ["DFT, for one domain at 0 K, from structures that the learned potential PET-MAD proposed. Each functional has its own relaxations. Against measurements, the static permittivity of stress-free cells in r²SCAN+rVV10 had errors of −31 to +145% (8 values) in HfO2 and its alloys and −11 to +27% (6 values) in ZrO2 and its alloys."], "members": [{"member": "Hf0.5Zr0.5O2", "r²SCAN+rVV10": 18.3, "r²SCAN": 18.7, "PBEsol": 19.2, "LDA": 18.2, "HSE06": 18.0}, {"member": "HfO2", "r²SCAN+rVV10": 17.1, "r²SCAN": 17.5, "PBEsol": 18.0, "LDA": 17.2, "HSE06": 16.8}, {"member": "ZrO2", "r²SCAN+rVV10": 19.5, "r²SCAN": 19.9, "PBEsol": 20.4, "LDA": 19.2, "HSE06": 19.1}, {"member": "Hf0.75Zr0.25O2", "r²SCAN+rVV10": 17.7, "r²SCAN": 18.1, "PBEsol": 18.6, "LDA": 17.7, "HSE06": 17.4}, {"member": "Hf0.25Zr0.75O2", "r²SCAN+rVV10": 18.9, "r²SCAN": 19.3, "PBEsol": 19.9, "LDA": 18.7, "HSE06": 18.6}], "agreement": {"margin": 0.2, "all methods": {"on_each_member's_sign": {"agree": 5, "disagree": 0}, "on_each_pair's_order": {"agree": 10, "disagree": 0}}, "r²SCAN against r²SCAN+rVV10": {"on_each_member's_sign": {"agree": 5, "disagree": 0}, "on_each_pair's_order": {"agree": 10, "disagree": 0}, "mean_difference": 0.4, "mean_absolute_difference_as_percent_of_the_mean_size": 2.2, "mean_absolute_difference_in_changes_between_members_as_percent_of_their_mean_size": 0.0}, "PBEsol against r²SCAN+rVV10": {"on_each_member's_sign": {"agree": 5, "disagree": 0}, "on_each_pair's_order": {"agree": 10, "disagree": 0}, "mean_difference": 0.92, "mean_absolute_difference_as_percent_of_the_mean_size": 5.0, "mean_absolute_difference_in_changes_between_members_as_percent_of_their_mean_size": 3.3}, "LDA against r²SCAN+rVV10": {"on_each_member's_sign": {"agree": 5, "disagree": 0}, "on_each_pair's_order": {"agree": 10, "disagree": 0}, "mean_difference": -0.1, "mean_absolute_difference_as_percent_of_the_mean_size": 0.8, "mean_absolute_difference_in_changes_between_members_as_percent_of_their_mean_size": 16.7}, "HSE06 against r²SCAN+rVV10": {"on_each_member's_sign": {"agree": 5, "disagree": 0}, "on_each_pair's_order": {"agree": 10, "disagree": 0}, "mean_difference": -0.32, "mean_absolute_difference_as_percent_of_the_mean_size": 1.7, "mean_absolute_difference_in_changes_between_members_as_percent_of_their_mean_size": 3.3}}}]}